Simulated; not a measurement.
{"formula": "CdSnP2", "space_group": "I-42d", "property": "the gap in a hybrid made for molecules, with unscreened exchange at long range", "method": {"name": "a long-range corrected hybrid, starting from the crystal as relaxed in r²SCAN+rVV10", "program": "dft", "settings": {"hybrid": "LC-wPBE"}, "run_in": "LC-ωPBE", "as_run": ["The DFT code calculated the crystal as relaxed in r²SCAN+rVV10, with no atom moved, in LC-ωPBE, which has no exact exchange at short range and 100% at long range, on PBE."], "in_general": "CAM-B3LYP (Yanai et al., 2004) and LC-ωPBE (Vydrov and Scuseria, 2006) lack a crystal's screening. Spin–orbit coupling and zero-point motion are left out. Allowing for those, in our tests CAM-B3LYP's gaps were 1 to 3 eV too wide in semiconductors and main-group oxides, and LC-ωPBE's 4 to 5, reaching 5 and 7 with partly filled d shells. CAM-B3LYP was within about 1 eV in alkali halides and alkaline-earth fluorides. The DFT code gives the levels and the moments. Our own scripts find the band edges, taking levels between the k-mesh's points from a like hybrid of shorter range."}, "notes": ["The DFT code calculated the crystal as relaxed in r²SCAN+rVV10, with no atom moved, in LC-ωPBE, which has no exact exchange at short range and 100% at long range, on PBE."], "structure": {"cell": {"a": 5.911, "c": 11.551}, "sites": [["Cd", "4a", 0, 0, 0], ["Sn", "4b", 0, 0, 0.5], ["P", "8d", 0.2571, 0.25, 0.125]], "relaxed_in": "r²SCAN+rVV10", "starting_structure": "a calculated one from the Materials Project"}, "values": {"band_gap_by_LC-ωPBE_in_eV": 5.67}, "notes_on_the_results": {"notes": ["Band gap (LC-ωPBE): 5.67 eV, direct, at Γ. r²SCAN+rVV10's own gap is 0.81 eV, and direct."]}, "run_times": {"this_calculation": ["LC-ωPBE single point (8 atoms, 75 k-points): 46 s on 16 vCPUs (Intel Xeon)."]}}